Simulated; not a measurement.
{"formula": "Na2Mg(SeO4)2·2H2O", "space_group": "P-1", "property": "relaxed structure and formation energy", "method": {"name": "r²SCAN", "program": "dft", "known_error": "On oxides and halides in our tests, it missed measured formation enthalpies by 0.07 eV per atom and volumes by 1% on average. Its competing phases and elements may have used one too. Put on one zero, their energies agreed within 0.13 meV per atom in nine of ten, but about one magnetic run in fifty ended in another state."}, "notes": ["A learned potential took the relaxation's first steps, and DFT finished it. No distortion of lower symmetry was looked for, except any that an order of spins or orbitals brings, so the crystal may be unstable against one.", "The hull is built from a list of measured and predicted phases of these elements, in the same method. Most of those were relaxed by a learned potential and then loosely by DFT, which in a few left the potential's cell as it was.", "The formation energy leaves out zero-point energy, which matters with so much hydrogen.", "A label such as H1 counts that element's sites, in the structure's order.", "Our list of phases has no other structure of this formula, so none was compared.", "The gap in r²SCAN is typically 20 to 30% too narrow, by our tests."], "values": {"formation_energy_eV_per_atom": -1.399, "energy_above_hull_meV_per_atom": 0, "cohesive_energy_eV_per_atom": 3.86, "band_gap_eV": 4.6, "gap_is_direct": false, "least_direct_gap_eV": 4.67, "density_g_per_cm3": 3.17, "volume_Å3_per_atom": 10.8, "magnetic_order": "none", "dimensions_of_bonding": 3, "is_polar": false, "nearest_neighbours_Å": {"H–O": 0.98, "Se–O": 1.63, "Mg–O": 2.03, "Na–O": 2.36}, "neighbours": {"Na": "8 O at 2.36 to 2.90 Å", "Mg": "6 O (2 at 2.03, 2 at 2.08 and 2 at 2.14 Å) [MgO₆ octahedron]", "H1 and H2": "1 O at 0.98 to 0.99 Å, facing 1 O at 1.69 to 1.72 Å (O–H···O 168 to 169°)", "Se": "4 O (1 at 1.63, 1 at 1.65 and 2 at 1.66 Å) [SeO₄ tetrahedron, angles 105 to 113°]", "O1": "2 H at 0.98 and 0.99 Å (106° apart), 1 Mg at 2.03 Å and 1 Na at 2.36 Å", "O2": "1 Se at 1.66 Å, 1 Mg at 2.14 Å and 2 Na at 2.55 and 2.76 Å", "O3": "1 Se at 1.65 Å and 1 Na at 2.37 Å", "O4": "1 Se at 1.63 Å and 2 Na at 2.48 Å", "O5": "1 Se at 1.66 Å, 1 Mg at 2.08 Å and 2 Na at 2.90 Å"}, "shortest_distances_of_other_pairs_Å": {"Na–Mg": 3.52, "Na–Na": 3.75}, "lowest_mixture_of_other_formulas": [{"formula": "Na2SeO4", "space_group": "Fddd", "share_of_atoms": 0.368, "formation_energy_eV_per_atom": -1.49, "structure_is_from": "the Materials Project"}, {"formula": "MgSeO4·H2O", "space_group": "C2/c", "share_of_atoms": 0.355, "formation_energy_eV_per_atom": -1.424, "structure_is_from": "the Materials Project"}, {"formula": "MgSeO4·5H2O", "space_group": "P-1", "share_of_atoms": 0.276, "formation_energy_eV_per_atom": -1.21, "structure_is_by_analogy": true}], "energy_above_that_mixture_meV_per_atom": -10}, "structure": {"cell": {"a": 5.533, "b": 5.918, "c": 7.191, "alpha": 108.45, "beta": 98.67, "gamma": 107.39}, "sites": [["Na", "2i", 0.3405, 0.7171, 0.2521], ["Mg", "1a", 0, 0, 0], ["H", "2i", 0.079, 0.1545, 0.7002], ["H", "2i", 0.1419, 0.1202, 0.3901], ["Se", "2i", 0.3331, 0.6662, 0.7594], ["O", "2i", 0.068, 0.9588, 0.2703], ["O", "2i", 0.0912, 0.6678, 0.8705], ["O", "2i", 0.2846, 0.3643, 0.6274], ["O", "2i", 0.3501, 0.8319, 0.6163], ["O", "2i", 0.3919, 0.2301, 0.058]], "relaxed_in": "r²SCAN", "before_relaxation": {"source": "a calculated one from the Open Quantum Materials Database", "space_group": "P-1", "cell": {"a": 5.51, "b": 5.835, "c": 7.126, "alpha": 108.16, "beta": 99.13, "gamma": 106.79}, "sites": [["Na", "2i", 0.3329, 0.7074, 0.247], ["Mg", "1a", 0, 0, 0], ["H", "2i", 0.0826, 0.1561, 0.699], ["H", "2i", 0.1443, 0.1222, 0.3927], ["Se", "2i", 0.3338, 0.6635, 0.7571], ["O", "2i", 0.0669, 0.9578, 0.2699], ["O", "2i", 0.0917, 0.6642, 0.874], ["O", "2i", 0.2811, 0.3544, 0.6189], ["O", "2i", 0.35, 0.8388, 0.6144], ["O", "2i", 0.3862, 0.2411, 0.0584]]}}, "notes_on_the_results": {"notes": ["Through its 8 O, Na shares edges with 3 Na, 2 Mg and 2 Se, and corners with 1 Mg and 3 Se. Through its 6 O, Mg shares edges with 4 Na, and corners with 2 Na and 4 Se. Through its 4 O, Se shares edges with 2 Na, and corners with 3 Na and 2 Mg.", "The formation energy is relative to bcc Na, hcp Mg, H₂ molecules, trigonal Se and O₂ molecules.", "The relaxed crystal is itself among the listed phases, one from our own calculations.", "No moments survive from a start with parallel spins.", "The band gap is indirect, from the zone-boundary point k = (0, 0.5, −0.5) to Γ. The least direct gap lies at Γ. Here k is in the reciprocal axes of the conventional cell."]}, "run_times": {"relaxation_and_ground_state": ["The learned potential PET-MAD, first guess at the structure, which DFT may not use (19 atoms): 11 s on 4 vCPUs (AMD EPYC).", "r²SCAN single point, 2 runs (19 atoms): 9 s (48 k-points, spin-polarised) and 11 s (210 k-points) on 16 vCPUs (AMD EPYC).", "r²SCAN relaxation (19 atoms, 48 k-points, 6 steps): 11 s on 16 vCPUs (AMD EPYC).", "r²SCAN single point with band energies, 2 runs (19 atoms, 48 k-points): 7 s (bands at 30 k-points) and 10 s (bands at 184 k-points) on 16 vCPUs (AMD EPYC).", "r²SCAN single point with band energies (19 atoms, 48 k-points, bands at 15 k-points): 16 s on 4 vCPUs (AMD EPYC).", "Together these used 15 vCPU-minutes."]}}